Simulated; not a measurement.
{"material": "amorphous Ti₅₀Zr₅₀ oxide", "family": "amorphous high-κ oxides", "design": {"base": "Zr", "second": "Ti", "second_percent": 50, "third": null, "third_percent": 0, "fourth": null, "fourth_percent": 0, "nitrogen": 0}, "nominal_atomic_percent": {"O": 66.67, "Ti": 16.67, "Zr": 16.67}, "method": "One cell of this glass, which learned potentials quenched from the melt and DFT then relaxed. One cell's values scatter about the glass's. Springs kept the hot anions from pairing. So fast a quench leaves more disorder than a real glass has, and the composition may really crystallise or unmix. VASP then calculated the cells in r²SCAN+rVV10 at one k-point, without spin. A cell counts as relaxed if no force is over 0.15 eV/Å. A learned potential proposes how the ions follow a strain or a field, and directions in which it slides are pinned. That can leave one cell's modulus a fifth too high. The moduli are Voigt's averages, an upper bound. Neighbours are counted within 1.32 times the cation's usual distance to its three nearest anions, and their means are over the cations. The mean bond length averages each kind of bond's median. The formation energy is from the elements' crystals and molecules, whose runs had their own cutoff and k-meshes, with no correction. The electrons' responses are plain r²SCAN's. The spectrum is of independent electrons on a finer mesh, with the empty bands raised by HSE06's shift. Tauc's line is fitted where α is 30,000 to 200,000 per cm, and no gap is given where it ends well below the cells' lowest transitions. The index is at 633 nm, from ε∞ in a finite field, with that spectrum's dispersion.", "check_against_measurements": {"summary": "Against measurements on dense films and bulk glasses of oxides and oxynitrides, this method's mean error, and its root-mean-square error in a change, were: density 1% low and 5% (45 cases); Young's modulus 18% low and 21% (29 cases); index 1% high and 3% (34 cases); dielectric constant κ 3% low and 37% (76 cases); Tauc gap 13% low and 23% (31 cases, and 1 with no value). Over amorphous materials of all sorts, they were 1% high and 2% for 50 bond lengths, and 1% high and 13% for 53 coordination numbers. No formation energy or thermal conductivity was compared.", "properties": {"density": {"bar": "met", "least_change_taken_as_resolved": "12%"}, "Young's modulus": {"bar": "missed, with an error in a change of 21% (23% among films), against a bar of 11% and 64% for predicting no change", "least_change_taken_as_resolved": "26%"}, "refractive index": {"bar": "missed, with an error in a change of 4.1% among films, against a bar of 3.5% and 19% for predicting no change", "least_change_taken_as_resolved": "7%"}, "dielectric constant κ": {"bar": "missed, with an error in a change of 37% (45% among films), against a bar of 15% and 90% for predicting no change", "least_change_taken_as_resolved": "57%"}, "Tauc gap": {"bar": "missed, with an error in a change of 23%, against a bar of 9% and 39% for predicting no change", "least_change_taken_as_resolved": "26%"}, "mean bond length": {"bar": "missed, with an error in a change of 2.7% among films, against a bar of 2% and 22% for predicting no change", "least_change_taken_as_resolved": "4%"}, "mean coordination number": {"bar": "missed, with an error in a change of 13% (15% among films), against a bar of 10% and 69% for predicting no change", "least_change_taken_as_resolved": "17%"}}}, "known_limit": "In the comparison with measurements, five of nine films with much La or Zr had a calculated κ of 1.6 to 1.8 times the measured one, though two of LaLuO₃ had a third too little. So a rise in κ that comes from adding either may not be real.", "atoms_in_the_cell": {"O": 68, "Ti": 17, "Zr": 17}, "density_g_per_cm3": 4.814, "youngs_modulus_gpa": 144.971, "mean_coordination": 6.147, "mean_bond_length_angstrom": 2.04, "formation_energy_ev_per_atom": -3.487, "bulk_modulus_gpa": 127.359, "shear_modulus_gpa": 55.32, "failures": [], "structure_from_the_learned_potential": {"cubic_cell_side_angstrom": 10.585, "positions_angstrom": {"O": [[0.141, 8.108, 8.892], [9.595, 8.579, 6.546], [2.655, 7.545, 9.452], [4.508, 8.11, 3.836], [5.207, 1.925, 5.653], [7.668, 6.811, 9.512], [6.746, 4.657, 0.048], [7.119, 2.388, 0.94], [7.626, 2.974, 8.638], [0.047, 0.105, 9.044], [0.52, 7.324, 0.791], [8.43, 9.194, 9.077], [6.918, 7.063, 4.719], [1.476, 10.092, 0.44], [5.576, 1.004, 3.047], [7.684, 2.581, 5.821], [1.548, 7.586, 3.528], [7.521, 5.841, 2.439], [1.821, 5.239, 0.17], [2.642, 4.957, 3.49], [0.509, 5.03, 2.275], [3.371, 10.279, 5.099], [8.842, 5.764, 6.409], [1.802, 4.025, 5.629], [9.366, 0.548, 6.663], [1.049, 9.456, 5.19], [0.158, 1.59, 4.537], [6.397, 0.625, 7.753], [6.555, 10.223, 10.463], [1.401, 0.977, 7.127], [2.357, 2.917, 1.692], [8.918, 8.982, 4.06], [6.022, 4.702, 5.464], [1.891, 2.774, 9.413], [10.249, 3.041, 7.31], [2.028, 5.237, 8.082], [6.317, 5.197, 7.911], [4.062, 3.898, 7.044], [3.823, 6.255, 5.637], [0.569, 10.338, 2.903], [10.416, 2.522, 2.181], [2.976, 0.162, 2.688], [4.97, 7.215, 8.396], [8.043, 1.066, 3.496], [7.189, 7.984, 7.125], [9.924, 2.459, 9.995], [9.885, 4.01, 4.855], [4.836, 2.614, 8.907], [2.278, 8.557, 7.187], [2.653, 2.155, 4.117], [6.604, 10.057, 5.382], [0.809, 6.808, 5.825], [4.653, 5.863, 2.134], [3.359, 8.127, 1.52], [7.379, 3.601, 3.437], [4.216, 1.067, 0.751], [9.063, 0.146, 1.209], [9.371, 4.666, 0.448], [9.572, 6.513, 3.729], [4.047, 9.568, 9.938], [8.734, 8.131, 0.965], [3.951, 0.028, 7.789], [5.773, 7.443, 0.324], [6.562, 9.003, 2.346], [10.269, 5.667, 8.557], [4.866, 3.313, 3.249], [4.671, 8.61, 6.447], [4.251, 5.015, 9.837]], "Ti": [[3.105, 9.941, 0.959], [5.817, 5.951, 9.581], [3.69, 1.918, 2.432], [0.576, 1.81, 8.484], [3.734, 8.581, 8.352], [9.481, 2.201, 5.866], [1.272, 6.47, 9.438], [10.504, 7.894, 4.631], [3.298, 3.985, 8.736], [5.03, 7.667, 2.19], [7.294, 8.4, 10.466], [7.185, 8.783, 4.124], [9.797, 0.904, 2.761], [1.761, 0.39, 4.199], [6.474, 2.141, 4.211], [4.805, 10.576, 6.163], [8.198, 3.294, 10.251]], "Zr": [[3.832, 4.265, 5.034], [0.349, 4.996, 6.676], [6.189, 4.435, 1.948], [8.954, 7.148, 7.98], [8.064, 5.244, 4.565], [0.583, 9.661, 7.301], [6.115, 3.191, 7.27], [7.813, 9.926, 7.157], [1.047, 3.555, 3.719], [5.721, 6.653, 6.487], [0.674, 3.539, 0.547], [2.921, 8.096, 5.202], [5.079, 0.709, 9.399], [10.273, 9.285, 10.579], [9.45, 6.268, 1.664], [2.229, 6.308, 2.029], [7.007, 0.495, 1.674]]}}, "structure_relaxed_by_dft": {"cubic_cell_side_angstrom": 10.6, "positions_angstrom": {"O": [[0.144, 8.124, 8.898], [9.596, 8.604, 6.546], [2.663, 7.546, 9.456], [4.479, 8.114, 3.834], [5.223, 1.924, 5.664], [7.678, 6.822, 9.509], [6.737, 4.663, 0.05], [7.135, 2.379, 0.923], [7.643, 3.022, 8.642], [0.059, 0.101, 9.071], [0.513, 7.327, 0.779], [8.448, 9.213, 9.088], [6.941, 7.089, 4.722], [1.483, 10.071, 0.457], [5.583, 1.011, 3.046], [7.699, 2.593, 5.831], [1.546, 7.59, 3.538], [7.54, 5.834, 2.448], [1.827, 5.247, 0.18], [2.645, 4.953, 3.476], [0.493, 5.035, 2.281], [3.367, 10.301, 5.114], [8.852, 5.777, 6.421], [1.804, 4.04, 5.622], [9.396, 0.564, 6.709], [1.043, 9.463, 5.195], [0.16, 1.598, 4.554], [6.421, 0.645, 7.786], [6.556, 10.225, 10.494], [1.42, 0.974, 7.15], [2.339, 2.9, 1.693], [8.96, 9.02, 4.048], [6.041, 4.722, 5.455], [1.882, 2.779, 9.427], [10.28, 3.044, 7.312], [2.021, 5.232, 8.094], [6.316, 5.216, 7.912], [4.074, 3.916, 7.047], [3.827, 6.265, 5.648], [0.576, 10.37, 2.912], [10.401, 2.53, 2.186], [2.989, 0.152, 2.688], [4.998, 7.241, 8.412], [8.047, 1.054, 3.504], [7.196, 8.011, 7.14], [9.933, 2.47, 10.005], [9.893, 4.02, 4.863], [4.837, 2.613, 8.908], [2.29, 8.586, 7.198], [2.654, 2.152, 4.111], [6.629, 10.09, 5.394], [0.807, 6.826, 5.856], [4.671, 5.87, 2.152], [3.373, 8.127, 1.51], [7.385, 3.587, 3.441], [4.228, 1.065, 0.755], [9.079, 0.14, 1.218], [9.379, 4.676, 0.441], [9.583, 6.532, 3.742], [4.052, 9.58, 9.951], [8.732, 8.135, 0.969], [3.975, 0.021, 7.797], [5.798, 7.448, 0.338], [6.565, 9.021, 2.386], [10.289, 5.684, 8.574], [4.865, 3.321, 3.252], [4.686, 8.623, 6.44], [4.254, 5.023, 9.831]], "Ti": [[3.119, 9.94, 0.966], [5.829, 5.961, 9.589], [3.689, 1.917, 2.436], [0.58, 1.806, 8.499], [3.745, 8.589, 8.366], [9.498, 2.208, 5.876], [1.269, 6.479, 9.456], [10.51, 7.904, 4.648], [3.3, 3.989, 8.738], [5.044, 7.669, 2.205], [7.309, 8.408, 10.469], [7.223, 8.807, 4.142], [9.804, 0.909, 2.768], [1.767, 0.388, 4.202], [6.479, 2.137, 4.224], [4.812, 10.577, 6.164], [8.216, 3.302, 10.263]], "Zr": [[3.832, 4.278, 5.034], [0.351, 5.003, 6.687], [6.191, 4.438, 1.954], [8.969, 7.16, 7.978], [8.078, 5.235, 4.575], [0.584, 9.677, 7.314], [6.123, 3.198, 7.283], [7.827, 9.956, 7.18], [1.043, 3.561, 3.722], [5.735, 6.674, 6.485], [0.669, 3.548, 0.554], [2.913, 8.101, 5.215], [5.088, 0.71, 9.415], [10.287, 9.294, 10.595], [9.462, 6.274, 1.667], [2.231, 6.32, 2.034], [7.014, 0.493, 1.677]]}}, "run_times": ["melt and quench on the learned potential PET-MAD-S 1.6, 6 runs (102 atoms): 3,367 to 4,287 s each on 4 vCPUs (Intel Xeon).", "r²SCAN+rVV10 relaxation in VASP, 6 runs (102 atoms): 402 to 1,839 s each on 16 vCPUs (AMD EPYC, Intel Xeon).", "r²SCAN response to a field in VASP, 4 runs (102 atoms): 1,208 to 2,189 s each on 16 vCPUs (AMD EPYC, Intel Xeon).", "r²SCAN+rVV10 force constants in VASP, 4 runs (102 atoms): 797 to 1,094 s each on 16 vCPUs (AMD EPYC, Intel Xeon).", "r²SCAN+rVV10 elastic constants in VASP, 6 runs (102 atoms): 979 to 1,944 s each on 16 vCPUs (AMD EPYC, Intel Xeon).", "HSE06 levels in VASP, 4 runs (102 atoms): 233 to 377 s each on 16 vCPUs (AMD EPYC, Intel Xeon).", "r²SCAN optical spectrum in VASP, 4 runs (102 atoms): 626 to 761 s each on 16 vCPUs (AMD EPYC, Intel Xeon)."]}